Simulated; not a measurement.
{"material": "amorphous SiO₂/largely crystalline HfO₂ with an oxide layer of 75% Ba and 25% La", "family": "dipole layers between amorphous silica and largely crystalline hafnia", "design": {"dopant": "Ba", "codopant": "La", "share": 25}, "added_cations_1e14_per_cm2": {"Ba": 5.44, "La": 1.81}, "method": "Learned potentials made this structure. NEP89 quenched the two films, and PET-MAD relaxed them, and then, with every mass set to 25 u, melted the middle of the stack at 5000 K, held it at 3200 K for 4.5 ps, cooled it to 1400 K in 9 ps and then to 100 K, and relaxed it. r²SCAN at 500 eV (PAW, Γ point, dipole correction) then relaxed it for up to 12 steps, towards 0.12 eV/Å. Atoms tagged 0 stayed where the potentials put them, and those tagged 2 moved as one body. The undoped stacks' and crystalline oxides' values were calculated beforehand in the DFT code, with the same PAW files. A threshold shift is the vacuum step of a blank, which is the same stack with a layer of HfO₂, less this stack's.", "check_against_measurements": "This method missed its check: for six elements, differences between mean shifts were 0.32 V off, where 0.25 was allowed and predicting no change gives 0.44. That supports a large change's direction, and not its size. The other quantities are unchecked. No measured shift was compared for Ba.", "limits": "There is no silicon channel, gate metal or fixed charge, and the layer was put at the interface by hand. The potentials have no explicit long-range electrostatics. PET-MAD's energies favour large dipoles more than r²SCAN's do, so it probably exaggerates differences between layers. The slab's free faces can set its gap. The melt's height is fixed by an assumed volume for each oxide, which the added thickness mostly repeats.", "note": "This is one small glass. Its step scatters from glass to glass by 0.6 to 1.2 V, depending on the layer, so only the mean of many is a prediction. A state's shares are as the DFT code divides it among the atoms, and another division would give other shares.", "zero_of_the_shifts": "The blank only adds HfO₂ to HfO₂, which should shift nothing, yet its vacuum step lies 0.26 ± 0.05 V from that of the stack with no layer, for an unknown cause. So the zero of these shifts is unsure by about that much, and those from the blank were mostly more negative than the measured ones.", "threshold_shift_of_all_cells_V": {"mean": -1.266, "standard_error": 0.076, "cells": 128, "mean_from_the_stack_with_no_layer": -1.001}, "r2SCAN": {"vacuum_step_hafnia_less_silica_eV": 0.356, "slab_gap_eV": 3.669, "highest_filled_state_shares": {"O": 0.94, "Si": 0.0, "Hf": 0.02, "La": 0.01, "Ba": 0.02}, "lowest_empty_state_shares": {"O": 0.68, "Si": 0.22, "Hf": 0.01, "La": 0.04, "Ba": 0.06}, "threshold_shift_V": -1.695, "largest_force_left_eV_per_angstrom": 0.104, "dopants": {"Ba": {"effective_coordination_number": 4.84, "oxygen_bond_angstrom": 2.639, "share_of_its_oxygens_on_Si": 0.54, "share_of_its_oxygens_on_Hf": 0.54}, "La": {"effective_coordination_number": 5.05, "oxygen_bond_angstrom": 2.411, "share_of_its_oxygens_on_Si": 0.5, "share_of_its_oxygens_on_Hf": 0.5}}, "Si_O_Si_bridges": 42, "oxygens_on_one_Si": 12, "O_O_bonds": 0}, "structure_from_the_learned_potentials": {"cell_angstrom": [10.5, 10.5, 30.0], "elements": "O Si O O O O Si O O O Si O O O Si O O Si O Si O Si O O O Si O Si Si O Si Si O O O O Si O O O O O Si O O O O O Si Si Si Si O O O O O O O O Si O O Si Si Si O O Si O Si O Hf O O O Hf Hf Hf O O O Hf Hf O O O Hf Hf O O Hf O O O O Hf O O Hf Hf Hf O O O O O O Hf O Hf O O O O O Hf O Hf Hf O Hf O Hf O O O O O O Hf O Hf O O O O O Hf Hf O O O O La O Ba La O O O O Ba Ba Ba O O O Ba O Ba", "tags": "10101111011001011011101010001011110111000010000100101010010000010110110022222221112212211212111112211222112221112121212121212121221122121211121111111111111111111", "positions_angstrom": [[8.438, 0.614, 13.015], [9.276, 6.598, 8.92], [2.514, 0.278, 11.17], [2.996, 5.014, 5.203], [7.113, 2.192, 11.368], [8.81, 8.46, 12.117], [9.786, 4.658, 12.752], [1.214, 0.734, 13.316], [1.563, 6.036, 6.934], [8.604, 6.418, 10.367], [1.022, 0.881, 11.766], [9.256, 2.443, 7.488], [2.486, 1.594, 8.928], [8.186, 3.18, 16.665], [8.118, 1.306, 7.377], [7.462, 10.216, 10.78], [5.45, 6.06, 14.167], [5.619, 5.34, 8.474], [1.625, 7.335, 14.086], [3.459, 0.632, 9.884], [8.999, 3.243, 12.959], [3.418, 9.474, 7.457], [10.093, 6.851, 15.756], [8.483, 7.932, 8.402], [6.792, 4.15, 18.833], [4.455, 5.193, 5.906], [5.246, 6.572, 5.544], [1.819, 4.564, 6.271], [8.14, 4.22, 17.871], [4.248, 5.209, 7.564], [0.85, 6.211, 14.936], [1.072, 3.782, 10.357], [0.318, 4.945, 13.958], [0.053, 4.69, 11.289], [0.328, 7.123, 8.867], [6.518, 7.104, 11.941], [8.744, 10.056, 11.786], [2.509, 4.547, 10.379], [0.644, 3.569, 8.775], [4.739, 2.2, 7.62], [10.146, 8.079, 6.493], [4.772, 8.794, 6.882], [8.111, 6.996, 11.809], [6.522, 4.073, 7.955], [7.016, 1.912, 6.343], [3.622, 9.763, 9.06], [6.17, 6.789, 8.002], [5.016, 0.994, 10.307], [5.922, 2.996, 6.864], [5.887, 7.631, 6.629], [6.687, 1.07, 10.264], [8.675, 8.676, 6.976], [10.25, 10.457, 11.216], [8.685, 10.321, 7.025], [0.979, 2.351, 11.112], [0.257, 4.085, 6.168], [2.465, 3.141, 6.792], [8.687, 5.87, 12.831], [2.119, 8.528, 7.31], [7.323, 1.287, 8.791], [10.026, 3.853, 7.621], [3.101, 0.407, 6.724], [5.366, 3.873, 5.604], [5.14, 6.94, 12.84], [0.922, 7.451, 7.373], [7.768, 2.155, 12.885], [4.005, 6.125, 11.91], [9.201, 5.213, 8.021], [4.01, 4.672, 11.107], [5.174, 5.039, 9.982], [3.167, 1.871, 7.472], [7.318, 8.254, 6.139], [9.686, 2.42, 23.267], [8.331, 9.424, 24.728], [3.08, 5.92, 24.737], [8.33, 5.92, 24.729], [9.699, 5.919, 23.26], [7.029, 4.168, 24.366], [9.698, 9.421, 23.259], [1.761, 5.776, 20.451], [6.834, 5.857, 20.686], [9.419, 9.426, 21.031], [1.784, 7.67, 24.367], [7.036, 7.671, 24.359], [4.23, 5.936, 21.06], [8.272, 0.684, 22.777], [5.881, 2.422, 24.795], [0.168, 2.263, 19.376], [8.043, 7.584, 20.633], [3.022, 4.162, 22.786], [4.095, 4.096, 19.127], [1.776, 0.672, 24.374], [9.261, 3.952, 19.041], [2.881, 1.865, 15.508], [9.306, 5.896, 21.152], [4.125, 0.601, 19.161], [5.43, 9.385, 19.598], [0.628, 2.42, 24.797], [5.551, 4.168, 22.982], [5.396, 2.314, 19.246], [2.941, 4.213, 20.762], [4.446, 5.92, 23.265], [0.303, 4.168, 22.984], [5.891, 5.925, 24.787], [9.96, 9.444, 17.188], [9.441, 2.436, 21.146], [3.035, 7.672, 22.783], [5.55, 0.674, 22.983], [4.434, 2.422, 23.274], [1.688, 2.559, 20.667], [2.737, 0.646, 20.634], [9.206, 7.764, 18.988], [5.892, 9.419, 24.789], [6.903, 2.434, 20.711], [5.561, 7.672, 22.971], [6.579, 7.731, 19.047], [7.029, 0.673, 24.366], [6.604, 0.528, 19.01], [4.446, 9.422, 23.267], [0.119, 9.416, 19.262], [3.072, 2.423, 24.755], [2.654, 7.664, 20.549], [8.273, 4.161, 22.778], [8.051, 4.216, 20.755], [0.639, 5.924, 24.791], [4.152, 9.416, 21.143], [3.08, 9.423, 24.739], [4.206, 2.376, 21.109], [0.302, 0.675, 22.984], [3.021, 0.684, 22.788], [5.369, 6.018, 19.17], [6.716, 2.378, 14.07], [1.778, 4.167, 24.373], [8.323, 2.422, 24.746], [6.888, 9.397, 20.973], [0.313, 7.671, 22.974], [7.207, 8.69, 16.219], [8.286, 7.672, 22.773], [8.01, 0.668, 20.647], [8.741, 7.843, 16.939], [1.331, 0.603, 19.03], [0.638, 9.418, 24.79], [8.133, 5.709, 17.238], [4.107, 7.726, 19.081], [3.119, 3.562, 16.847], [1.628, 9.435, 20.917], [0.489, 5.812, 18.254], [6.375, 4.516, 15.6], [1.029, 3.118, 17.799], [5.342, 2.553, 17.203], [5.06, 5.67, 17.127], [4.406, 8.326, 13.184], [3.868, 7.58, 15.809], [0.626, 0.992, 15.805], [4.068, 1.383, 13.409], [1.48, 7.996, 18.897], [1.938, 5.58, 15.991], [4.244, 3.426, 12.027], [7.241, 0.726, 16.466], [9.28, 0.786, 19.086], [2.103, 7.972, 11.841]]}, "structure_after_r2SCAN": {"cell_angstrom": [10.5, 10.5, 30.0], "elements": "O Si O O O O Si O O O Si O O O Si O O Si O Si O Si O O O Si O Si Si O Si Si O O O O Si O O O O O Si O O O O O Si Si Si Si O O O O O O O O Si O O Si Si Si O O Si O Si O Hf O O O Hf Hf Hf O O O Hf Hf O O O Hf Hf O O Hf O O O O Hf O O Hf Hf Hf O O O O O O Hf O Hf O O O O O Hf O Hf Hf O Hf O Hf O O O O O O Hf O Hf O O O O O Hf Hf O O O O La O Ba La O O O O Ba Ba Ba O O O Ba O Ba", "tags": "10101111011001011011101010001011110111000010000100101010010000010110110022222221112212211212111112211222112221112121212121212121221122121211121111111111111111111", "positions_angstrom": [[8.508, 0.63, 12.948], [9.276, 6.598, 8.92], [2.529, 0.3, 11.145], [2.996, 5.014, 5.203], [7.172, 2.199, 11.294], [8.887, 8.47, 12.079], [9.818, 4.682, 12.659], [1.182, 0.631, 13.252], [1.563, 6.036, 6.934], [8.598, 6.434, 10.352], [1.028, 0.886, 11.721], [9.256, 2.443, 7.488], [2.486, 1.594, 8.928], [8.361, 3.063, 16.367], [8.118, 1.306, 7.377], [7.474, 10.196, 10.762], [5.467, 6.125, 14.068], [5.619, 5.34, 8.474], [1.715, 7.354, 13.984], [3.476, 0.64, 9.878], [9.041, 3.263, 12.87], [3.418, 9.474, 7.457], [10.161, 6.753, 15.548], [8.483, 7.932, 8.402], [6.925, 3.995, 18.541], [4.455, 5.193, 5.906], [5.246, 6.572, 5.544], [1.819, 4.564, 6.271], [8.278, 4.073, 17.594], [4.248, 5.209, 7.564], [0.964, 6.184, 14.777], [1.096, 3.798, 10.343], [0.445, 4.942, 13.769], [0.024, 4.723, 11.171], [0.328, 7.123, 8.867], [6.546, 7.182, 11.886], [8.794, 10.06, 11.728], [2.532, 4.56, 10.356], [0.644, 3.569, 8.775], [4.739, 2.2, 7.62], [10.146, 8.079, 6.493], [4.772, 8.794, 6.882], [8.131, 7.027, 11.797], [6.522, 4.073, 7.955], [7.016, 1.912, 6.343], [3.622, 9.763, 9.06], [6.17, 6.789, 8.002], [5.037, 0.986, 10.289], [5.922, 2.996, 6.864], [5.887, 7.631, 6.629], [6.702, 1.05, 10.256], [8.675, 8.676, 6.976], [10.259, 10.498, 11.089], [8.685, 10.321, 7.025], [1.01, 2.382, 11.122], [0.257, 4.085, 6.168], [2.465, 3.141, 6.792], [8.703, 5.877, 12.795], [2.119, 8.528, 7.31], [7.323, 1.287, 8.791], [10.026, 3.853, 7.621], [3.101, 0.407, 6.724], [5.366, 3.873, 5.604], [5.153, 7.026, 12.773], [0.922, 7.451, 7.373], [7.835, 2.16, 12.799], [4.027, 6.184, 11.844], [9.201, 5.213, 8.021], [4.022, 4.704, 11.111], [5.188, 5.038, 9.971], [3.167, 1.871, 7.472], [7.318, 8.254, 6.139], [9.817, 2.247, 22.975], [8.462, 9.251, 24.436], [3.211, 5.746, 24.445], [8.462, 5.746, 24.437], [9.83, 5.746, 22.968], [7.16, 3.994, 24.074], [9.829, 9.248, 22.966], [1.919, 5.635, 20.163], [6.971, 5.683, 20.431], [9.556, 9.277, 20.74], [1.915, 7.496, 24.075], [7.167, 7.497, 24.066], [4.373, 5.761, 20.774], [8.403, 0.511, 22.485], [6.012, 2.249, 24.503], [0.315, 2.128, 19.144], [8.187, 7.417, 20.362], [3.153, 3.989, 22.494], [4.244, 3.921, 18.87], [1.907, 0.499, 24.082], [9.385, 3.777, 18.761], [2.93, 1.838, 15.307], [9.451, 5.726, 20.838], [4.262, 0.415, 18.86], [5.593, 9.213, 19.311], [0.759, 2.247, 24.505], [5.682, 3.994, 22.69], [5.528, 2.136, 18.967], [3.059, 4.045, 20.485], [4.577, 5.747, 22.973], [0.434, 3.994, 22.692], [6.022, 5.752, 24.495], [10.036, 9.33, 16.916], [9.569, 2.274, 20.864], [3.166, 7.499, 22.491], [5.681, 0.501, 22.69], [4.565, 2.248, 22.982], [1.824, 2.389, 20.434], [2.882, 0.48, 20.345], [9.36, 7.633, 18.726], [6.023, 9.245, 24.496], [7.036, 2.273, 20.411], [5.692, 7.498, 22.679], [6.743, 7.546, 18.778], [7.16, 0.5, 24.074], [6.752, 0.362, 18.723], [4.577, 9.248, 22.974], [0.26, 9.27, 18.985], [3.203, 2.25, 24.463], [2.805, 7.524, 20.253], [8.404, 3.988, 22.486], [8.181, 4.05, 20.476], [0.77, 5.75, 24.499], [4.28, 9.23, 20.836], [3.211, 9.25, 24.447], [4.339, 2.196, 20.809], [0.433, 0.501, 22.691], [3.152, 0.51, 22.496], [5.509, 5.834, 18.944], [6.749, 2.357, 13.943], [1.909, 3.994, 24.081], [8.454, 2.249, 24.454], [7.026, 9.236, 20.69], [0.444, 7.498, 22.682], [7.254, 8.587, 16.003], [8.417, 7.499, 22.481], [8.152, 0.51, 20.357], [8.807, 7.748, 16.711], [1.464, 0.468, 18.747], [0.769, 9.244, 24.498], [8.243, 5.579, 16.993], [4.267, 7.55, 18.78], [3.27, 3.525, 16.619], [1.754, 9.276, 20.624], [0.564, 5.683, 18.047], [6.503, 4.489, 15.374], [1.205, 3.048, 17.612], [5.476, 2.406, 16.926], [5.136, 5.507, 16.897], [4.432, 8.425, 13.068], [3.934, 7.523, 15.831], [0.665, 0.984, 15.73], [4.155, 1.305, 13.348], [1.649, 7.876, 18.571], [2.044, 5.54, 15.817], [4.27, 3.452, 12.016], [7.391, 0.622, 16.212], [9.424, 0.665, 18.793], [2.129, 8.026, 11.783]]}, "run_times": ["melt and quench of 2 cells with the learned potential PET-MAD, 64 runs (161 atoms): 2,527 to 5,559 s each on 4 vCPUs (AMD EPYC, Intel Xeon).", "r²SCAN relaxation, 128 runs (161 atoms): 138 to 1,475 s each on 16 vCPUs (AMD EPYC, Intel Xeon).", "HSE06 single point, 4 runs (161 atoms): 414 to 770 s each on 16 vCPUs (AMD EPYC, Intel Xeon)."]}